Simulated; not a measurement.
{"formula": "Nb5B2P", "space_group": "I4/mcm", "property": "Bader charges", "method": {"name": "r²SCAN, with Bader's analysis of the density", "program": "our DFT code", "known_error": "In our tests on over 100 crystals, our DFT code's and VASP's mean charges of an element differed by 0.01 e in the median, and by about 0.3 e at most, in perchlorates, where our DFT code's match a calculation with all the electrons."}, "notes": ["Sites are numbered by element in the order of the structure's list, and are given only where an element's atoms differ by 0.05 e or more.", "A Bader charge is not an oxidation state: in a salt it's usually smaller, and in an alloy it also counts how the atoms share the space.", "Our own script averages the atoms' charges, and gives any maximum of the density on a bond between two like atoms of a non-metal or metalloid to those atoms.", "Electrons between the atoms, as in an electride, count as an atom's unless the density has a maximum there."], "structure": {"cell": {"a": 6.203, "c": 11.533}, "sites": [["Nb", "4c", 0, 0, 0], ["Nb", "16l", 0.1685, 0.6685, 0.1401], ["B", "8h", 0.3868, 0.8868, 0], ["P", "4a", 0, 0, 0.25]], "relaxed_in": "r²SCAN", "starting_structure": "a calculated one from the Open Quantum Materials Database"}, "values": {"mean_charges_e": {"Nb": 0.89, "B": -1.36, "P": -1.72}, "charges_of_unlike_sites_e": {"Nb1": 0.72, "Nb2": 0.93}, "mean_basin_volumes_Å3": {"Nb": 14.2, "B": 11.1, "P": 17.9}}, "ground_state": {"method": "r²SCAN", "program": "our DFT code", "energy_above_hull_meV_per_atom": 0, "magnetic_order": "none"}, "run_times": {"this_property": ["Our DFT code, r²SCAN single point with Bader charges (16 atoms, 432 k-points): 38 s on 4 vCPUs (AMD EPYC)."]}}